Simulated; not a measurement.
{"formula": "LaPdP", "space_group": "P6_3/mmc", "property": "phonon spectrum", "method": {"name": "harmonic phonons by finite displacements in r²SCAN", "program": "The DFT code for the forces and phonopy 4.13 for the interpolation, with our own scripts for the force constants and sums", "known_error": "In our tests on crystals that r²SCAN makes metals without moments, the entropy at 298 K was typically 2% from the measured one and at worst 13% too low (13 crystals), the highest optical frequency at Γ, without any longitudinal shift, typically 4% and at worst 14% (14), and the zone's boundary wasn't tested."}, "notes": ["The force constants are from frozen waves at 8 distinct wavevectors, on a superlattice that is at least 16 Å across.", "The electrons are smeared by 0.15 eV, which weakens any anomaly that comes from the Fermi surface.", "The sums over the modes are given whether or not the crystal survives to each temperature, and leave out anharmonicity, thermal expansion and the electrons' part.", "The k-points can move a metal's low modes far: in our tests a denser mesh raised one by half in one metal, and made a large imaginary one real in another.", "An instability that the Fermi surface causes between the calculated wavevectors could be missed, as could a weak one to a uniform strain.", "The Debye temperature is that of a Debye spectrum with the same mean frequency, and can lie far from the usual one, which rests on the sound waves.", "The dispersion's lines are in the reciprocal axes of the conventional cell, and run from Γ up to the wave that doubles the primitive cell. A point with * is interpolated, which is least sure for the lowest branches, and can make a real mode imaginary."], "structure": {"cell": {"a": 4.277, "c": 8.005}, "sites": [["La", "2a", 0, 0, 0], ["Pd", "2c", "1/3", "2/3", 0.25], ["P", "2d", "1/3", "2/3", 0.75]], "relaxed_in": "r²SCAN", "starting_structure": "a calculated one from the Materials Project"}, "values": {"has_imaginary_modes": false, "highest_frequency_cm-1": 323, "optical_frequencies_at_gamma_cm-1": [79, 80, 80, 81, 88, 88, 110, 110, 146, 161, 189, 261, 261, 269, 269], "frequencies_at_zone_boundary_cm-1": {"A": [47, 47, 47, 47, 72, 72, 105, 105, 105, 105, 107, 107, 199, 199, 266, 266, 266, 266], "M": [74, 86, 87, 89, 93, 93, 96, 111, 111, 124, 130, 139, 140, 151, 302, 302, 304, 307], "L": [86, 86, 88, 88, 92, 92, 104, 104, 124, 124, 132, 132, 150, 150, 302, 302, 305, 305]}, "dispersion_cm-1": {"(ζ, 0, 0)": {"ζ = 0": [0, 0, 0, 79, 80, 80, 81, 88, 88, 110, 110, 146, 161, 189, 261, 261, 269, 269], "ζ = 1/8*": [27, 29, 57, 75, 82, 88, 88, 93, 94, 109, 121, 145, 154, 186, 269, 270, 276, 276], "ζ = 1/4": [51, 55, 75, 87, 88, 100, 101, 106, 108, 108, 133, 139, 141, 175, 284, 287, 289, 292], "ζ = 3/8*": [69, 76, 79, 88, 91, 100, 102, 113, 115, 125, 128, 136, 138, 159, 297, 299, 300, 304], "ζ = 1/2": [74, 86, 87, 89, 93, 93, 96, 111, 111, 124, 130, 139, 140, 151, 302, 302, 304, 307]}, "(ζ, ζ, 0)": {"ζ = 0": [0, 0, 0, 79, 80, 80, 81, 88, 88, 110, 110, 146, 161, 189, 261, 261, 269, 269], "ζ = 1/6*": [58, 65, 77, 86, 93, 107, 108, 108, 110, 110, 132, 135, 141, 171, 287, 287, 296, 300], "ζ = 1/4": [78, 79, 89, 90, 102, 108, 110, 112, 113, 123, 129, 130, 143, 155, 292, 293, 312, 317], "ζ = 1/3*": [82, 82, 90, 107, 108, 108, 108, 111, 111, 111, 132, 132, 148, 148, 292, 292, 317, 323], "ζ = 1/2": [74, 86, 87, 89, 93, 93, 96, 111, 111, 124, 130, 139, 140, 151, 302, 302, 304, 307]}, "(0, 0, ζ)": {"ζ = 0": [0, 0, 0, 79, 80, 80, 81, 88, 88, 110, 110, 146, 161, 189, 261, 261, 269, 269], "ζ = 1/8*": [12, 12, 24, 75, 75, 80, 81, 92, 92, 110, 110, 152, 153, 195, 262, 262, 268, 268], "ζ = 1/4*": [24, 24, 46, 67, 67, 80, 86, 97, 97, 109, 109, 138, 167, 203, 263, 263, 268, 268], "ζ = 3/8*": [36, 36, 57, 57, 62, 77, 95, 101, 101, 107, 107, 122, 185, 205, 264, 264, 267, 267], "ζ = 1/2": [47, 47, 47, 47, 72, 72, 105, 105, 105, 105, 107, 107, 199, 199, 266, 266, 266, 266]}}, "density_of_states": {"bin_width_cm-1": 20, "percent_of_modes": [0, 1, 2, 9, 18, 23, 13, 7, 3, 1, 0, 0, 0, 3, 12, 7, 0]}, "mean_frequency_cm-1": 150, "mean_frequency_by_element_cm-1": {"La": 103, "Pd": 111, "P": 236}, "debye_temperature_of_the_mean_frequency_K": 288, "widest_gap_cm-1": 56, "branch_groups": [{"branches": 14, "range_cm-1": [0, 205], "kinetic_energy_percent": {"La": 43, "Pd": 41, "P": 17}}, {"branches": 4, "range_cm-1": [261, 323], "kinetic_energy_percent": {"P": 92}}], "zero_point_energy_meV_per_atom": 27.9, "vibrational_free_energy_meV_per_atom": {"50 K": 27, "100 K": 22, "200 K": 0, "298 K": -33, "600 K": -178, "1000 K": -430}, "vibrational_entropy_J_per_K_mol_atoms": {"50 K": 4.6, "100 K": 13.9, "200 K": 27.8, "298 K": 37.0, "600 K": 54.0, "1000 K": 66.6}, "isochoric_heat_capacity_J_per_K_mol_atoms": {"50 K": 9.5, "100 K": 17.3, "200 K": 22.2, "298 K": 23.6, "600 K": 24.6, "1000 K": 24.8}, "isochoric_specific_heat_at_298_K_J_per_g_K": 0.257, "mean_on_site_force_constant_N_per_m": {"La": 94, "Pd": 90, "P": 113}, "rms_displacement_along_one_axis_at_298_K_Å": {"La": 0.082, "Pd": 0.09, "P": 0.09}, "rms_displacement_along_one_axis_at_0_K_Å": {"La": 0.036, "Pd": 0.04, "P": 0.052}, "rms_displacement_by_axis_at_298_K_Å": {"La": {"c": 0.079, "perpendicular to c": 0.083}, "Pd": {"c": 0.099, "perpendicular to c": 0.084}, "P": {"c": 0.113, "perpendicular to c": 0.077}}}, "ground_state": {"method": "r²SCAN", "program": "dft", "energy_above_hull_meV_per_atom": 0, "magnetic_order": "none"}, "notes_on_the_results": {"notes": ["The zone's boundary is listed only where a wave doubles the cell. The softest mode there has 54% of its kinetic energy on La and 37% on Pd, and moves the atoms mostly perpendicular to c."]}, "run_times": {"this_property": ["r²SCAN single point (6 atoms, 864 k-points): 16 s on 4 vCPUs (AMD EPYC).", "r²SCAN single point, 27 runs: from 21 s (6 atoms, 864 k-points) to 1.9 min (24 atoms, 216 k-points) on 16 vCPUs (AMD EPYC), summing to 30 min.", "phonopy, phonon spectrum and thermal properties from given force constants (6 atoms): 2 s on 4 vCPUs (AMD EPYC).", "phonopy, phonon density of states from given force constants (6 atoms): 2 s on 4 vCPUs (AMD EPYC).", "phonopy, phonon dispersion from given force constants (6 atoms): 2 s on 4 vCPUs (AMD EPYC).", "Together these used 7.9 vCPU-hours."]}}